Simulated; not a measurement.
{"formula": "YScO3", "space_group": "Ibca", "property": "barrier to an ion's migration", "of": {"ion": "Y", "charge": 3, "mechanism": "interstitial", "path": "the easiest"}, "method": {"name": "a search for hops in the learned potential PET-MAD, which gave no path to be calculated in r²SCAN", "program": "UPET 0.3.1 and ASE 3.30", "known_error": "For insulators' own interstitials we have compared only four barriers with measurements, and plain r²SCAN was 0.2 to 0.4 eV too low for F in three fluorites, and 0.06 for Ag in AgBr."}, "notes": ["The search ran in the learned potential PET-MAD, in a supercell of 80 atoms that repeats every 10.2 Å, with the crystal's lattice held. The interstitial and its saddles were then relaxed again in a cell of 320 atoms (17.7 Å), whose energies are given. The potential has no notion of charge.", "Within one search, any second potential only recalculates the energies, with no atom moved, and its figures aren't given here.", "The remaining notes are on the crystal's structure and ground state.", "The gap in r²SCAN is typically 20 to 30% too narrow, by our tests."], "caution": "The crystal's structure or ground state is in some doubt; see the notes after the results.", "values": {"barrier_eV": null}, "structure": {"cell": {"a": 10.187, "b": 10.213, "c": 10.293}, "sites": [["Y", "8d", 0.25, 0.0322, 0], ["Y", "8e", 0, 0.25, 0.0361], ["Sc", "8b", 0.25, 0.25, 0.25], ["Sc", "8c", 0.4626, 0, 0.25], ["O", "16f", 0.1098, 0.1505, 0.8744], ["O", "16f", 0.1163, 0.1082, 0.1616], ["O", "16f", 0.1577, 0.1224, 0.6182]], "relaxed_in": "r²SCAN", "starting_structure": "an ordered model of a disordered alloy, made by putting other elements into a structure from the Materials Project or the Crystallography Open Database and relaxing it with the learned potential PET-OMat"}, "ground_state": {"method": "r²SCAN", "program": "dft", "energy_above_hull_meV_per_atom": 38, "magnetic_order": "none"}, "notes_on_the_results": {"notes": ["No barrier is given, since in the learned potential PET-MAD the extra Y takes a site of Sc and pushes that atom out, which would then move on in its place.", "The interstitial can rest in several forms. The lowest turned up only along one of the paths, and is at (0.24, 0.22, 0.26), with 5 O at 2.13 to 2.39 Å, 1 more O at 2.54 Å and 2 Sc at 2.94 to 3.31 Å (1 atom of Sc has moved 2.6 Å). Form A, which is 0.33 eV higher, is at (0.36, 0.32, 0.19), with 5 O at 2.16 to 2.45 Å, 2 more O at 2.73 to 2.83 Å and 2 Sc at 2.90 to 2.93 Å (1 atom of Sc has moved 1.4 Å). Form B, which is 1.47 eV higher, is at (0.74, 0.00, 0.25), with 6 O at 2.06 to 2.40 Å and 4 Sc at 2.68 to 3.09 Å.", "Energies are counted from the interstitial's lowest form. The interstitial's lowest hops are one from form A to form A, in which 2 atoms move together, by 3.13 and 3.13 Å, with its saddle at 1.45 eV (2.00 in the smaller cell); one from form A to form A, of 3.18 Å along ⟨210⟩, at 1.66 eV (2.09 in the smaller cell); one from form B to form B, in which 2 atoms move, but not in step, by 2.60 and 2.60 Å, at 1.81 eV (2.28 in the smaller cell); one from form A to form A, in which 2 atoms move together, by 3.25 and 2.81 Å, at 1.81 eV; one from form A to form B, in which 2 atoms move, but not in step, by 3.13 and 2.60 Å, at 1.82 eV (2.27 in the smaller cell). Of 28 candidate hops, 7 were followed to a saddle.", "As the potential relaxes them, without DFT, the hops that it followed to a saddle cross the crystal along a at 1.66 eV, which fails a check and may be far off. That figure doesn't count as a value. Halfway along, and roughly relaxed by the potential in the smaller cell, one hop whose saddle wasn't reached lies at 1.70 eV. The search broke down there, so that is no result. Its band had its highest image at 21.71 eV when given up, which is no result either. Every barrier, place, length and energy here, but the perfect crystal's, comes from structures that the learned potential relaxed and DFT didn't.", "The remaining notes are on the crystal's structure and ground state.", "Another structure of this formula, one from the Materials Project in space group Pnma, lies 23 meV per atom below the crystal."]}, "run_times": {"this_property": ["The learned potential PET-MAD, relaxations and nudged elastic bands for an interstitial's hops, then single points of the smaller cell in PET-OMat (81 atoms, at least 7 paths, minima and saddles relaxed again with 321 atoms): 2.0 h on 16 vCPUs (AMD EPYC)."]}}